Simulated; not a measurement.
{"formula": "Y4GeAs2", "space_group": "I-42d", "property": "a calculation that gave no result", "of": {"calculation": "magnetocrystalline anisotropy", "settings": {"functional": "r2SCAN", "self-consistent": false}}, "method": {"name": "magnetocrystalline anisotropy, for the crystal as relaxed in r²SCAN", "program": "dft"}, "caution": "The crystal's structure or ground state is in some doubt; see the notes after the results.", "structure": {"cell": {"a": 8.774, "c": 8.754}, "sites": [["Y", "16e", 0.0644, 0.1839, 0.3085], ["Ge", "4a", 0, 0, 0], ["As", "8d", 0.3755, 0.25, 0.125]], "relaxed_in": "r²SCAN", "starting_structure": "a calculated one from the Alexandria database"}, "ground_state": {"method": "r²SCAN", "program": "dft", "energy_above_hull_meV_per_atom": 85, "magnetic_order": "ferromagnetic"}, "notes_on_the_results": {"notes": ["The anisotropy is not settled, since the spins' response to spin–orbit coupling could not be solved.", "The remaining notes are on the crystal's structure and ground state.", "DFT often gives a metal weak moments that the real one lacks, so this one's may not be real."]}, "run_times": {"this_calculation": ["r²SCAN single point with force-theorem magnetic anisotropy, stopped by an error (14 atoms, 5×5×5 k-mesh, spin-polarised): 2.7 min on 16 vCPUs (Intel Xeon)."]}}